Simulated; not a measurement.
{"formula": "RbNa2Tl3Cl6", "space_group": "C2/m", "property": "orbital make-up of the electronic states", "method": {"name": "r²SCAN+rVV10, with Löwdin's projections of the states", "program": "our DFT code", "known_error": "In our tests on 61 crystals, our DFT code and VASP agreed within 0.05 eV on a centre and 1 point on a share nine times in ten, but another choice of orbitals often changes a share by 10 to 60% of itself, and typically moves a centre by 0.1 eV, or by 0.3 for an early metal's d and 0.7 for a metal's p."}, "notes": ["Our DFT code projects the states on free atoms' orbitals, made orthogonal by Löwdin's method, and our own script averages over energy, so counts and shares are approximate.", "A shell's centre is the mean energy of the middle 80% of its filled states, over all its element's atoms, and its marks are the means around their 10% and 90% points. Its count includes its share of the bonds, so a formally empty shell has one too.", "Energies are from the valence-band top, and states are counted down to −17 eV. A shell may have gaps between its marks, so its centre is a mean and needn't be a level. Weight in a distant band can pull a mark far out, and the centre too.", "The shares of the highest filled and the lowest empty state are means over any states that are degenerate with them. Those within 0.3 eV can differ, since a flatter band nearby can outweigh that state.", "The rest of the states lies in shells that aren't named, such as most elements' outer s, or in no orbital, as between the atoms. Most metals' empty p shells aren't projected on, so their neighbours' counts and shares take in part of that weight.", "These states are calculated without spin–orbit coupling, which would split Rb 4p and Tl 6p.", "The remaining notes are on the crystal's structure and ground state.", "Without spin–orbit coupling, the gap in r²SCAN+rVV10 of a halide of Tl or Pb is typically about 10% too narrow.", "With spin–orbit coupling a gap in r²SCAN+rVV10 is usually too narrow, so it needn't be nearer the real one than the gap without."], "values": {"filled_shells": {"Rb 4p": {"electrons_per_atom": 6.0, "centre_eV": -9.2, "lower_mark_eV": -9.3, "upper_mark_eV": -9.1}, "Tl 6s": {"electrons_per_atom": 1.9, "centre_eV": -3.21, "lower_mark_eV": -4.5, "upper_mark_eV": -0.3}, "Tl 6p": {"electrons_per_atom": 0.8, "centre_eV": null, "lower_mark_eV": null, "upper_mark_eV": -1.6}, "Cl 3p": {"electrons_per_atom": 5.6, "centre_eV": -1.72, "lower_mark_eV": -2.9, "upper_mark_eV": -0.8}}, "shares_within_0.3_eV_of_the_valence_band_top_percent": {"Cl 3p": 66, "Tl 6s": 32, "the rest": 3}, "shares_within_0.3_eV_of_the_conduction_band_bottom_percent": {"Tl 6p": 76, "Cl 3p": 13, "Tl 6s": 1, "the rest": 10}, "shares_of_the_highest_filled_state_percent": {"Cl 3p": 70, "Tl 6s": 28, "Tl 6p": 1, "the rest": 2}, "shares_of_the_lowest_empty_state_percent": {"Tl 6p": 78, "Cl 3p": 12, "the rest": 10}}, "structure": {"cell": {"a": 19.004, "b": 4.285, "c": 8.789, "beta": 104.22}, "sites": [["Rb", "2a", 0, 0, 0], ["Na", "4i", 0.3256, 0, 0.6586], ["Tl", "2c", 0, 0, 0.5], ["Tl", "4i", 0.3376, 0, 0.1777], ["Cl", "4i", 0.1771, 0, 0.1145], ["Cl", "4i", 0.1762, 0, 0.567], ["Cl", "4i", 0.4743, 0, 0.733]], "relaxed_in": "r²SCAN+rVV10", "starting_structure": "a calculated one from the Alexandria database"}, "ground_state": {"method": "r²SCAN+rVV10", "program": "our DFT code", "energy_above_hull_meV_per_atom": 44, "magnetic_order": "none"}, "notes_on_the_results": {"notes": ["Part of Tl 6p lies far down, among the s bands, which pull its lower mark down to −14.0 eV, and can pull its centre too, which comes out at −4.27 eV, so neither is given as a value.", "The highest energy at which Rb 4p holds most of the states is −9.05 eV, and the next band begins 4.30 eV above that."]}, "run_times": {"this_property": ["Our DFT code, r²SCAN+rVV10 single point with density of states (12 atoms, 108 k-points, 1,183-point k-mesh for the density of states): 66 s on 16 vCPUs (Intel Xeon)."]}}